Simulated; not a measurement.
{"property": "migration barrier of a dopant or an impurity", "host": "Ru", "host_structure": "hcp", "guest": "Si", "defect": "Si on a site of Ru, paired with a vacancy of Ru", "definition": "The highest point of the lowest path that was found on which the guest can travel without end in at least one direction, counted from the defect's lowest form (a form is a relaxed local minimum). As for diffusion in equilibrium, the path needn't pass through that form, though a guest that starts there has to get out of it first. Only paths on which the vacancy stays within 3.8 Å of the guest's site count, so the path has any way that the vacancy needs round the guest as well as their exchange. It leaves out the energy to form the vacancy.", "method": "Plane-wave PAW DFT in our DFT code, on the host's r²SCAN lattice, with the supercell fixed and all atoms free. Forms were relaxed from many starts and joined by climbing-image elastic bands, in r²SCAN at 420 eV, in 96 sites with 2×2×2 k-points. In all it took 8 relaxations and 15 bands in r²SCAN. r²SCAN's barrier is from single points on the deciding structures, at 520 eV with 4×4×4 k-points. It has no spin polarisation. There is no zero-point, thermal, spin–orbit or added dispersion term.", "known_errors": "r²SCAN missed 10 measured activation energies of solutes in Cu and Al by 0.23 eV on average (at worst 0.56 too low). No other host was checked. The search can miss a lower form or path. A second one, with other random starts and twice the effort, moved 3 of 97 barriers by over 0.1 eV. VASP, on the same structures, came within 0.02 eV of 18 r²SCAN barriers of closed-shell defects in hosts with a gap, on average, and 0.11 at worst.", "migration_barrier_eV": {"r2SCAN": 1.76}, "r2SCAN_barrier_is_for_travel": "in all three dimensions, to within about 0.05 eV", "highest_hop_in_which_the_guest_moves": {"top_over_the_lowest_form_eV": {"r2SCAN": 0.64}, "top_over_its_own_lower_end_in_r2SCAN_as_relaxed_eV": 0.59}, "diffusion_by_thermal_vacancies": {"about": "The activation energy is the formation energy, less the binding (positive if they attract), plus the migration barrier, all in r²SCAN.", "r2SCAN_vacancy_formation_eV": 2.89, "r2SCAN_binding_of_the_lowest_pair_eV": 0.34, "r2SCAN_activation_energy_eV": 4.31}, "directions": {"about": "These are r²SCAN's as relaxed, and those by extent count from form A. Directions and planes are in the conventional cell, and stand for their equivalents, which together may span more dimensions than one path does. All but the lowest had a lighter search, and so are upper bounds.", "r2SCAN_barriers_by_extent_of_travel_eV": {"in all three dimensions": 1.75}}, "path": {"about": "Structures and energies here are r²SCAN's as relaxed, before the final single points, and energies count from form A. A letter stands for all of a form's copies by symmetry, and a hop may be taken either way. Up to five of the lowest forms are listed, with those on the path. Other atoms than those named may lie well off their sites.", "forms": {"A": {"r2SCAN_energy_eV": 0.0, "is": "Si on a site of Ru, with a site of Ru empty 2.6 Å from its own. Nearest to the guest are 11 Ru at 2.61 to 2.73 Å."}, "B": {"r2SCAN_energy_eV": 0.09, "is": "Si on a site of Ru, with a site of Ru empty 2.7 Å from its own. Nearest to the guest are 11 Ru at 2.62 to 2.76 Å."}, "C": {"r2SCAN_energy_eV": 0.28, "is": "Si on a site of Ru, with a site of Ru empty 3.8 Å from its own. Nearest to the guest are 12 Ru at 2.62 to 2.73 Å."}}, "hops": [{"hop": 1, "between": ["A", "A"], "largest_moves": "Ru by 2.6 Å", "r2SCAN_energies_along_it_eV": [0.0, 0.37, 1.38, 1.77, 1.5, 0.86, 0.33, 0.04], "is_the_highest": true}, {"hop": 2, "between": ["A", "A"], "largest_moves": "Si by 2.6 Å", "r2SCAN_energies_along_it_eV": [0.0, 0.18, 0.5, 0.59, 0.5, 0.2, 0.0]}], "a_sequence_of_hops_that_repeats": [1, 2], "at_the_highest_saddle": "Nearest to the guest are 11 Ru at 2.32 to 2.84 Å."}, "r2SCAN_as_relaxed_by_sites_in_the_supercell_eV": {"96": 1.75}, "structures": {"about": "The cells are the host's r²SCAN ones. The atoms are those within 4.5 Å of the guest, in Å from it, as r²SCAN relaxed them. The saddle needn't lie beside the lowest form.", "space_group": "P6_3/mmc (194)", "conventional_cell_ang": [[2.704, 0.0, 0.0], [-1.352, 2.342, 0.0], [0.0, 0.0, 4.261]], "supercell_ang": [[10.817, 0.0, 0.0], [-5.408, 9.368, 0.0], [0.0, 0.0, 12.784]], "lowest_form": ["Si 0.00 0.00 0.00", "Ru -0.01 1.54 2.11", "Ru -1.34 -0.76 2.11", "Ru 1.33 -0.77 -2.17", "Ru -0.02 1.56 -2.15", "Ru -1.36 -0.77 -2.15", "Ru 2.66 -0.01 -0.01", "Ru 1.34 -2.30 0.00", "Ru 1.35 2.34 0.00", "Ru -1.35 -2.34 0.00", "Ru -1.38 2.36 -0.02", "Ru -2.73 0.02 -0.02", "Ru 2.70 1.57 2.12", "Ru -0.01 -3.12 2.12", "Ru 2.68 1.57 -2.14", "Ru -0.01 -3.11 -2.14", "Ru -2.73 1.57 2.11", "Ru -2.73 1.57 -2.15", "Ru 0.01 -0.01 4.24", "Ru -0.01 0.01 -4.27"], "highest_saddle": ["Si 0.00 0.00 0.00", "Ru 0.87 0.51 2.09", "Ru -1.26 -0.72 -1.97", "Ru 1.48 -0.69 -1.95", "Ru 0.13 1.64 -1.95", "Ru -1.23 -2.28 0.22", "Ru -2.60 0.08 0.21", "Ru -1.17 2.38 0.25", "Ru 1.48 -2.21 0.25", "Ru -1.29 -0.73 2.38", "Ru 1.50 2.40 0.23", "Ru 2.83 0.11 0.24", "Ru 0.13 -3.03 -1.91", "Ru -2.57 1.64 -1.91", "Ru 2.83 1.64 -1.91", "Ru 0.13 -3.03 2.34", "Ru -2.57 1.65 2.34", "Ru 0.12 0.07 -4.05", "Ru 2.98 1.73 2.32", "Ru -2.58 -3.05 -1.93", "Ru -3.94 -0.70 -1.93"]}, "warnings_in_any_run_including_those_set_aside": {"cutoff_below_recommended": "The cutoff of 420 eV is below the recommended 500 eV.", "neb_end_point": "The last end point has a residual force of 0.186 eV/Å, so the barrier from this end point is underestimated."}, "run_times": ["a stretch of the search, which is many r²SCAN relaxations and elastic bands, in our DFT code, 3 runs (95 atoms): 551 to 6,446 s each on 16 vCPUs (AMD EPYC).", "r²SCAN single point, at the higher cutoff and on the finer mesh, in our DFT code, 6 runs (95 atoms): 236 to 300 s each on 16 vCPUs (AMD EPYC).", "r²SCAN relaxation and single point of a cell without the pair, in our DFT code, 3 runs (95 to 96 atoms): 293 to 405 s each on 16 vCPUs (AMD EPYC)."]}